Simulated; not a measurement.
{"formula": "SrLa2S2F4", "space_group": "I4/mmm", "property": "point defect", "of": {"defect": "S vacancy"}, "method": {"name": "r²SCAN supercell at one k-point, searched from several starting structures in PBEsol, corrected for its size, and set against HSE06's band edges", "program": "VASP 6.6.1, with our DFT code for the band edges and the permittivity, and pydefect 0.10.1 for the correction", "known_error": "Seven anion vacancies' levels were 0.6 eV from measured ones on average; formation energies were 0.5 eV off for Schottky and Frenkel pairs, nearly all in halides, and a like calculation of neutral oxygen vacancies was 0.8 eV off."}, "notes": ["Charges from +2 to 0 were calculated, in a supercell of 81 atoms whose images lie 12.2 Å apart. There, at one mean-value k-point, away from Γ, VASP relaxed five defect structures with PBEsol, and then, with r²SCAN, the best at each charge that the defect held. A relaxation stops, often at its first step in the second functional, once it is predicted to gain under 4 meV more in the first or 8 meV in the second, and that gain is counted. One that runs out of steps may have up to 50 meV left. The size correction (after Kumagai and Oba) uses a static permittivity of 11.3 to 14.9 by axis.", "The remaining notes are on the crystal's structure and ground state.", "The gap in r²SCAN is typically 20 to 30% too narrow, by our tests."], "caution": "Some of these results are doubtful; see the notes after them.", "structure": {"cell": {"a": 4.062, "c": 19.747}, "sites": [["Sr", "2a", 0, 0, 0], ["La", "4e", 0, 0, 0.345], ["S", "4e", 0, 0, 0.1966], ["F", "8g", 0, 0.5, 0.0726]], "relaxed_in": "r²SCAN", "starting_structure": "a calculated one, made by putting other elements into a structure from the Materials Project or the Crystallography Open Database and relaxing it with the learned potential PET-OMat"}, "values": {"host_band_gap_eV": 2.75, "stable_charges": [2, 1, 0], "further_charges_may_be_stable": true, "transition_levels": [{"charges": "+2/+1", "above_valence_band_eV": 2.11, "below_conduction_band_eV": 0.64}, {"charges": "+1/0", "above_valence_band_eV": null, "below_conduction_band_eV": null}], "formation_energy_with_fermi_level_at_valence_band_top_eV": {"+2": -3.63, "+1": -1.52, "0": null}, "formation_energy_with_fermi_level_in_mid_gap_eV": -0.89, "growth_for_these_energies": {"favours_the_defect": "most", "chemical_potentials_from_elements_at_0_K_eV": {"S": -3.35}, "in_equilibrium_with": ["solid LaSF from the Materials Project", "solid LaS from the Materials Project", "solid La₂SF₄ from OQMD"]}, "opposite_growth": {"chemical_potentials_from_elements_at_0_K_eV": {"S": 0.0}, "in_equilibrium_with": ["elemental S"], "adds_to_formation_energy_eV": 3.35}, "unpaired_electrons": {"+2": 0, "+1": 1}, "capture_of_a_carrier": {"charge_before": 1, "captures": "hole", "zero_phonon_line_eV": 2.11, "relaxation_energy_eV": 0.66, "mean_phonon_energy_meV": 28, "huang_rhys_factor": 23.7, "classical_barrier_to_nonradiative_capture_eV": 0.8, "emission_peak_if_radiative_eV": 1.45, "emission_width_at_300_K_eV": 0.45}}, "ground_state": {"method": "r²SCAN", "program": "our DFT code", "energy_above_hull_meV_per_atom": 1, "magnetic_order": "none"}, "notes_on_the_results": {"notes": ["Aligned by the mean electrostatic potential, HSE06's valence-band top lies 0.33 eV below r²SCAN's, and its conduction-band bottom 0.18 eV above r²SCAN's, whose gap is 2.24 eV with the supercell's settings. Unless it is said below, a deep level stays put while those edges move, so its depth changes by that edge's shift.", "The level (+1/0) isn't given: a further electron may well be held like the one before it, but this method can't show how deeply. It isn't known whether the defect can turn negative.", "At a charge of +2, its 5 nearest La (at first 2.93 to 2.99 Å away) move about 0.15 Å outwards, its 4 nearest F (at first 3.18 Å away) move about 0.2 Å inwards, and its 4 nearest S (at first 3.56 Å away) move about 0.15 Å inwards. At a charge of +1, with one unpaired electron and 85% of the atoms' spin on five La, its 5 nearest La (at first 2.93 to 2.99 Å away) move about 0.05 Å outwards, its 4 nearest F (at first 3.18 Å away) move about 0.1 Å inwards, and its 4 nearest S (at first 3.56 Å away) move about 0.1 Å inwards.", "At a charge of +1 the defect can capture a hole from the valence-band top, which frees 2.11 eV. The atoms then move, by 2.8 amu^½ Å in mass-weighted distance, and give 0.66 eV to phonons, so the emission peaks at 1.45 eV. Of that relaxation, 0.26 eV is the correction for the cell's size, mostly for the ions' polarisation beyond it. The motion and its forces are only those within the cell. By the forces that set off that motion, the phonons' mean energy is 28 meV, and so the Huang–Rhys factor is 24. That makes the band 0.32 eV wide at half its height in the cold, and 0.45 eV at 300 K. The two states' parabolas cross 0.80 eV up, which is the classical barrier to capture without light. Any error in HSE06's gap passes into these energies. Stiff modes rule the phonons' mean energy, so the Huang–Rhys factor is a lower bound. The hole is taken from its band's edge, though by this method it first traps itself in this crystal, by 0.34 eV, which would lower the zero-phonon line by as much. In our tests in GaN, this method's emission peaks were 0.15 to 0.9 eV too low.", "Much of the conduction-band bottom lies on La, whose 4f levels r²SCAN misplaces, so the defect's levels are less sure than usual.", "These numbers aren't settled, and are only for information. With the Fermi level at the valence-band top, the formation energy came out at 1.18 eV or less at a charge of 0. A bound isn't a run's energy, but that of the next charge with a weakly bound carrier added.", "F₂ is taken as no richer than at 1000 K and 1 bar, and all else is at 0 K. With the Fermi level less than 1.82 eV above the valence-band top its energy is below zero, so it would form until it had pushed the Fermi level back.", "HSE06 often makes so wide a gap too narrow, by a few tenths of an eV or, in the widest, by over 2 eV, so levels may lie further from one edge or both than is given, and one just inside the true gap may be missed. The edges' error also passes into the formation energies of charged states, and of those with a shallow or localised carrier."]}, "run_times": {"this_property": ["Our DFT code, r²SCAN single point (9 atoms, 64 k-points): 6 s on 4 vCPUs (Intel Xeon).", "Our DFT code, HSE06 single point with band energies (9 atoms, 64 k-points, bands at 1 k-point): 9.2 min on 16 vCPUs (Intel Xeon).", "Our DFT code, r²SCAN single point with band energies (9 atoms, 147 k-points, bands at 4 k-points): 8 s on 4 vCPUs (Intel Xeon).", "Our DFT code, r²SCAN DFPT Γ-point phonons, permittivity and Born charges with their ground state (9 atoms, 100 k-points, further k-points of its own for the field's response): 20 s on 16 vCPUs (AMD EPYC).", "pydefect, finite-size charge corrections, 10 runs: 2 to 4 s each on 4 vCPUs, summing to 24 s.", "Its runs, timed or not, include those on the perfect crystal, and any on an element, but not those behind its hull of competing phases."]}}